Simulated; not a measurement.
{"formula": "Y4AsP2S", "space_group": "P2/m", "property": "electric field gradients and quadrupole couplings", "method": {"name": "r²SCAN", "program": "dft", "known_error": "In our tests on 74 crystals, 83 quadrupole couplings of various elements lay typically 10% from the measured ones, and within 25% four times in five, though small ones can be far off."}, "notes": ["The gradients are for atoms at rest. Vzz is the tensor's principal value of largest size. A coupling is the size of eQVzz/h, for the isotope's tabulated quadrupole moment Q (Stone, IAEA, INDC(NDS)-0833, 2021). A site's number counts its element's sites in the structure's order."], "caution": "Some of these results are doubtful; see the notes after them.", "structure": {"cell": {"a": 6.948, "b": 4.02, "c": 6.964, "beta": 109.42}, "sites": [["Y", "2m", 0.2465, 0, 0.7419], ["Y", "2n", 0.2519, 0.5, 0.2568], ["As", "1a", 0, 0, 0], ["P", "1f", 0, 0.5, 0.5], ["P", "1g", 0.5, 0, 0.5], ["S", "1e", 0.5, 0.5, 0]], "relaxed_in": "r²SCAN", "starting_structure": "a calculated one from the Alexandria database"}, "values": {"sites": {"Y1": {"Vzz_1e21_V_per_m2": -3.57, "asymmetry": 0.14}, "Y2": {"Vzz_1e21_V_per_m2": 3.31, "asymmetry": 0.0}, "As": {"Vzz_1e21_V_per_m2": 1.14, "asymmetry": 0.06, "Vzz_axis": "along a", "isotope": "75As", "quadrupole_coupling_size_MHz": 8.59, "highest_NQR_line_MHz": 4.3}, "P1": {"Vzz_1e21_V_per_m2": 0.4, "asymmetry": 0.52}, "P2": {"Vzz_1e21_V_per_m2": 0.44, "asymmetry": 0.93}, "S": {"Vzz_1e21_V_per_m2": -0.69, "asymmetry": 0.81, "isotope": "33S", "quadrupole_coupling_size_MHz": 1.16, "highest_NQR_line_MHz": 0.638}}}, "ground_state": {"method": "r²SCAN", "program": "dft", "energy_above_hull_meV_per_atom": 6, "magnetic_order": "none"}, "notes_on_the_results": {"notes": ["By Löwdin's projections, As's p orbital along the axis of Vzz holds 1.37 electrons, and the two across it 1.36 each on average. These counts move charge from anions to cations, so they compare only between sites with like neighbours, and to about 0.03 electron. In our tests an imbalance of under 0.2 electron followed the gradient poorly.", "At Y1, Y2, P1, P2 and S, a coarser mesh of k-points may change the gradient by up to a quarter, or by 0.04 × 10²¹ V/m² where it is small.", "Where the asymmetry is near 1, Vzz's sign and axis say little."]}, "run_times": {"this_property": ["r²SCAN single point with electric field gradients, 2 runs (8 atoms): 11 s (1,008 k-points) and 20 s (2,000 k-points) on 16 vCPUs (AMD EPYC).", "r²SCAN single point (8 atoms, 432 k-points): 11 s on 16 vCPUs (AMD EPYC).", "Together these used 11 vCPU-minutes."]}}